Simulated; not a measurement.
{"material": "amorphous Al₉₂Hf₈ oxide", "family": "amorphous high-κ oxides", "design": {"base": "Al", "second": "Hf", "second_percent": 8, "third": null, "third_percent": 0, "fourth": null, "fourth_percent": 0, "nitrogen": 0}, "nominal_atomic_percent": {"Al": 36.22, "Hf": 3.15, "O": 60.63}, "method": "One cell of this glass, which learned potentials quenched from the melt and DFT then relaxed. One cell's values scatter about the glass's. Springs kept the hot anions from pairing. So fast a quench leaves more disorder than a real glass has, and the composition may really crystallise or unmix. VASP then calculated the cells in r²SCAN+rVV10 at one k-point, without spin. A cell counts as relaxed if no force is over 0.15 eV/Å. A learned potential proposes how the ions follow a strain or a field, and directions in which it slides are pinned. That can leave one cell's modulus a fifth too high. The moduli are Voigt's averages, an upper bound. Neighbours are counted within 1.32 times the cation's usual distance to its three nearest anions, and their means are over the cations. The mean bond length averages each kind of bond's median. The formation energy is from the elements' crystals and molecules, whose runs had their own cutoff and k-meshes, with no correction. The electrons' responses are plain r²SCAN's. The spectrum is of independent electrons on a finer mesh, with the empty bands raised by HSE06's shift. Tauc's line is fitted where α is 30,000 to 200,000 per cm, and no gap is given where it ends well below the cells' lowest transitions. The index is at 633 nm, from ε∞ in a finite field, with that spectrum's dispersion.", "check_against_measurements": {"summary": "Against measurements on dense films and bulk glasses of oxides and oxynitrides, this method's mean error, and its root-mean-square error in a change, were: density 1% low and 5% (45 cases); Young's modulus 18% low and 21% (29 cases); index 1% high and 3% (34 cases); dielectric constant κ 3% low and 37% (76 cases); Tauc gap 13% low and 23% (31 cases, and 1 with no value). Over amorphous materials of all sorts, they were 1% high and 2% for 50 bond lengths, and 1% high and 13% for 53 coordination numbers. No formation energy or thermal conductivity was compared.", "properties": {"density": {"bar": "met", "least_change_taken_as_resolved": "12%"}, "Young's modulus": {"bar": "missed, with an error in a change of 21% (23% among films), against a bar of 11% and 64% for predicting no change", "least_change_taken_as_resolved": "26%"}, "refractive index": {"bar": "missed, with an error in a change of 4.1% among films, against a bar of 3.5% and 19% for predicting no change", "least_change_taken_as_resolved": "7%"}, "dielectric constant κ": {"bar": "missed, with an error in a change of 37% (45% among films), against a bar of 15% and 90% for predicting no change", "least_change_taken_as_resolved": "57%"}, "Tauc gap": {"bar": "missed, with an error in a change of 23%, against a bar of 9% and 39% for predicting no change", "least_change_taken_as_resolved": "26%"}, "mean bond length": {"bar": "missed, with an error in a change of 2.7% among films, against a bar of 2% and 22% for predicting no change", "least_change_taken_as_resolved": "4%"}, "mean coordination number": {"bar": "missed, with an error in a change of 13% (15% among films), against a bar of 10% and 69% for predicting no change", "least_change_taken_as_resolved": "17%"}}}, "atoms_in_the_cell": {"Al": 36, "Hf": 3, "O": 60}, "density_g_per_cm3": 3.823, "youngs_modulus_gpa": 137.113, "mean_coordination": 4.718, "mean_bond_length_angstrom": 1.838, "formation_energy_ev_per_atom": -3.253, "static_dielectric_constant": 10.14, "refractive_index": 1.719, "tauc_gap_ev": 5.956, "bulk_modulus_gpa": 114.549, "shear_modulus_gpa": 52.715, "electronic_dielectric_constant": 2.906, "hse06_gap_between_levels_at_gamma_ev": 5.492, "failures": [], "structure_from_the_learned_potential": {"cubic_cell_side_angstrom": 10.258, "positions_angstrom": {"Al": [[6.807, 4.182, 2.067], [6.598, 4.154, 9.519], [1.714, 5.1, 5.834], [7.231, 5.016, 6.096], [3.679, 10.148, 6.366], [1.005, 0.739, 5.427], [9.581, 3.407, 0.35], [0.19, 0.792, 2.832], [6.776, 10.035, 5.993], [6.517, 2.244, 4.644], [6.673, 9.78, 10.245], [7.551, 7.103, 0.964], [1.118, 8.33, 5.081], [8.591, 5.891, 8.582], [3.89, 4.429, 0.541], [3.565, 2.448, 5.978], [4.78, 1.654, 8.925], [5.831, 9.784, 2.913], [4.1, 4.148, 3.646], [7.856, 1.348, 1.76], [4.045, 9.025, 9.031], [1.455, 3.673, 2.828], [2.868, 7.468, 1.116], [1.286, 10.239, 8.123], [3.399, 4.913, 8.043], [9.462, 3.249, 5.111], [9.102, 8.906, 7.274], [0.133, 8.097, 1.569], [9.983, 0.536, 10.219], [0.247, 2.791, 7.551], [3.549, 8.388, 3.68], [9.58, 6.103, 4.163], [1.036, 5.378, 0.04], [5.407, 6.616, 9.687], [6.469, 6.535, 3.65], [8.456, 8.929, 3.751]], "Hf": [[7.871, 1.553, 8.024], [2.742, 0.725, 1.065], [4.487, 7.251, 6.296]], "O": [[8.705, 0.165, 2.885], [6.3, 2.506, 8.9], [7.884, 3.669, 0.569], [1.236, 7.014, 0.577], [9.862, 5.014, 9.417], [4.689, 7.545, 8.388], [0.537, 9.344, 6.469], [7.147, 6.005, 9.763], [2.844, 3.737, 6.9], [1.271, 1.448, 7.117], [2.442, 4.279, 4.392], [6.337, 0.375, 1.503], [4.777, 2.884, 4.737], [2.334, 7.616, 2.757], [4.87, 7.324, 4.222], [7.684, 3.612, 5.122], [2.912, 8.554, 5.333], [9.964, 9.762, 8.72], [9.67, 7.656, 3.221], [8.094, 0.596, 10.133], [2.501, 4.732, 9.57], [6.304, 0.419, 4.315], [7.902, 6.198, 4.845], [1.747, 1.827, 2.417], [6.912, 8.292, 3.051], [0.594, 9.822, 1.41], [7.58, 9.848, 7.695], [1.529, 0.829, 9.747], [3.225, 8.996, 0.308], [5.197, 9.219, 6.307], [5.281, 10.244, 9.245], [2.832, 6.168, 6.879], [4.086, 9.752, 2.751], [7.105, 2.587, 2.868], [5.575, 4.096, 0.806], [9.153, 2.131, 6.623], [4.119, 6.333, 0.674], [7.485, 5.89, 2.215], [0.647, 4.2, 1.287], [9.723, 2.39, 9.104], [6.203, 8.1, 0.303], [0.292, 4.159, 6.414], [0.832, 9.783, 4.067], [5.647, 5.73, 6.228], [5.62, 4.946, 3.369], [8.941, 7.233, 7.632], [4.95, 4.941, 8.876], [3.174, 4.069, 2.119], [3.808, 2.095, 0.069], [4.185, 1.44, 7.291], [6.701, 1.538, 6.36], [2.815, 0.983, 5.252], [8.952, 7.968, 0.629], [2.869, 9.485, 7.833], [0.112, 1.899, 4.379], [0.751, 6.584, 5.187], [10.075, 4.43, 3.786], [9.621, 1.845, 1.372], [7.677, 4.583, 7.782], [8.273, 9.103, 5.486]]}}, "structure_relaxed_by_dft": {"cubic_cell_side_angstrom": 10.232, "positions_angstrom": {"Al": [[6.794, 4.175, 2.066], [6.587, 4.139, 9.503], [1.702, 5.099, 5.821], [7.208, 5.003, 6.085], [3.672, 10.119, 6.356], [1.003, 0.736, 5.408], [9.567, 3.401, 0.353], [0.196, 0.792, 2.819], [6.757, 10.018, 5.99], [6.501, 2.241, 4.633], [6.655, 9.758, 10.204], [7.524, 7.1, 0.962], [1.118, 8.307, 5.068], [8.561, 5.874, 8.563], [3.863, 4.28, 0.51], [3.55, 2.439, 5.955], [4.76, 1.675, 8.899], [5.817, 9.765, 2.9], [4.09, 4.148, 3.636], [7.841, 1.36, 1.746], [4.028, 8.987, 9.025], [1.452, 3.663, 2.831], [2.86, 7.426, 1.126], [1.287, 10.215, 8.1], [3.39, 4.896, 8.011], [9.438, 3.241, 5.101], [9.074, 8.888, 7.258], [0.126, 8.083, 1.552], [9.972, 0.543, 10.197], [0.268, 2.791, 7.531], [3.544, 8.373, 3.678], [9.548, 6.09, 4.142], [1.04, 5.361, 0.037], [5.37, 6.565, 9.677], [6.455, 6.521, 3.64], [8.437, 8.914, 3.739]], "Hf": [[7.872, 1.555, 8.014], [2.754, 0.724, 1.069], [4.474, 7.235, 6.289]], "O": [[8.689, 0.17, 2.871], [6.294, 2.496, 8.881], [7.868, 3.645, 0.572], [1.223, 6.992, 0.585], [9.825, 5.005, 9.409], [4.683, 7.514, 8.371], [0.535, 9.327, 6.452], [7.124, 5.991, 9.738], [2.821, 3.727, 6.868], [1.288, 1.447, 7.094], [2.433, 4.289, 4.38], [6.325, 0.381, 1.492], [4.763, 2.879, 4.723], [2.331, 7.584, 2.77], [4.875, 7.322, 4.213], [7.669, 3.604, 5.113], [2.905, 8.527, 5.331], [9.933, 9.757, 8.692], [9.641, 7.637, 3.199], [8.079, 0.607, 10.107], [2.479, 4.694, 9.524], [6.285, 0.418, 4.308], [7.878, 6.191, 4.839], [1.754, 1.81, 2.408], [6.898, 8.276, 3.03], [0.611, 9.801, 1.402], [7.544, 9.815, 7.699], [1.549, 0.83, 9.719], [3.195, 8.961, 0.32], [5.19, 9.198, 6.302], [5.227, 0.006, 9.254], [2.817, 6.16, 6.859], [4.067, 9.739, 2.731], [7.09, 2.582, 2.867], [5.569, 4.098, 0.808], [9.156, 2.111, 6.6], [4.083, 6.279, 0.664], [7.482, 5.879, 2.206], [0.653, 4.187, 1.288], [9.718, 2.389, 9.081], [6.164, 8.08, 0.304], [0.282, 4.159, 6.396], [0.824, 9.753, 4.052], [5.619, 5.695, 6.216], [5.611, 4.941, 3.36], [8.911, 7.21, 7.605], [4.936, 4.896, 8.843], [3.166, 4.036, 2.12], [3.787, 2.188, 0.064], [4.176, 1.439, 7.269], [6.701, 1.543, 6.351], [2.814, 0.969, 5.224], [8.915, 7.981, 0.616], [2.862, 9.452, 7.819], [0.125, 1.905, 4.356], [0.737, 6.572, 5.173], [10.049, 4.422, 3.772], [9.612, 1.841, 1.368], [7.659, 4.556, 7.768], [8.25, 9.089, 5.476]]}}, "run_times": ["melt and quench on the learned potential PET-MAD-S 1.6 (with VASP's single points, to correct its pressure), 6 runs (99 to 102 atoms): 2,658 to 5,901 s each on 4 vCPUs (AMD EPYC, Intel Xeon).", "r²SCAN+rVV10 relaxation in VASP, 6 runs (99 to 102 atoms): 201 to 369 s each on 16 vCPUs (AMD EPYC, Intel Xeon).", "r²SCAN response to a field in VASP, 4 runs (99 atoms): 500 to 837 s each on 16 vCPUs (AMD EPYC, Intel Xeon).", "r²SCAN+rVV10 force constants in VASP, 4 runs (99 atoms): 430 to 597 s each on 16 vCPUs (AMD EPYC, Intel Xeon).", "r²SCAN+rVV10 elastic constants in VASP, 6 runs (99 to 102 atoms): 545 to 894 s each on 16 vCPUs (AMD EPYC, Intel Xeon).", "HSE06 levels in VASP, 4 runs (99 atoms): 108 to 145 s each on 16 vCPUs (AMD EPYC, Intel Xeon).", "r²SCAN optical spectrum in VASP, 4 runs (99 atoms): 275 to 478 s each on 16 vCPUs (AMD EPYC, Intel Xeon)."]}